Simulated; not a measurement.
{"property": "binding energies and charge levels of a defect pair", "host": "monoclinic HfO₂", "formula": "HfO2", "space_group": "P2_1/c", "defect": "La on a site of Hf next to Zr on a site of Hf", "symbol": "La_Hf–Zr_Hf", "method": "The defects' values and the gaps are calculated by DFT, and not measured. The main ones are the hybrid HSE06's, with PBE0's and r²SCAN's beside them where those were obtained. The program is the DFT code, a plane-wave PAW code, at 420 eV, with one mean-value k-point in each supercell. In every functional the cell is held at r²SCAN's lattice, and the host's sites and the distances between them are r²SCAN's. At each charge r²SCAN relaxed many starts in the small cell (sites, bonds made or broken, spins and random moves), and the best of those in the main cell. HSE06 then relaxed the best few at the charges that might be stable, with further starts where a carrier might settle on one atom. PBE0, whose gap is wider, relaxed HSE06's lowest states again. Charged cells have Kumagai and Oba's correction (Phys. Rev. B 89, 195205), by our own code, with the static permittivity. Band edges are the perfect crystal's in the same functional, a hybrid's from a coarse mesh plus r²SCAN's change to a fine one, and they aren't shifted to the measured gap. As a check of the size, r²SCAN's lowest structures were relaxed again in the large cell. There is no spin–orbit coupling, dispersion term or vibrational energy. Each run's spin is collinear and fixed. Open shells with no net spin were tried only on dangling bonds in a covalent crystal, or where some moments had turned over by themselves. Holes on separate anions were mostly tried only with parallel spins, so their net spin is undecided.", "known_error": "Against 60 measured levels of pairs, most of them in Si and none a deep one in an oxide, this method's HSE06 missed by 0.09 eV on average and by at most 0.42, so close levels or spins may be in the wrong order, and 14 of the 60 came out metastable or at or beyond a band's edge. Against 18 measured binding energies HSE06 missed by 0.21 eV on average and by at most 0.74, nearly always binding too strongly. Other functionals' values weren't checked against measurements. Levels in wide-gap oxides and nitrides are probably less sure, since they move with the share of exact exchange. The large cell moved about 95% of r²SCAN's levels and bindings by 0.09 eV or less, though it tends to move a layered host's further. Searching 61 defects again, with three times the random moves, found a lower state in HSE06 for 5 of them, by 0.2 to 0.5 eV, and at 7 of 183 stable charges.", "definitions": "The two parts are nearest neighbours of their kinds of site, and an interstitial lies beside its partner or on an atom beside it. A binding energy is the separate parts' energy less the pair's, so it's positive where they attract. At a fixed charge the parts share it in the cheapest way that their counted states allow, which may leave a hole (h⁺) or an electron (e⁻) to the crystal. At a given Fermi level each has its own stable charge, and electrons come and go at that level. A neutral defect is the lowest of its neutral state and its charged ones with their carriers given to the crystal, at the band's edge or self-trapped. Each charge has the lowest sites, shape and spin that were found for it, so a level may join states on unlike sites. Levels are thermodynamic. Stable charges, structures and unlabelled values are HSE06's. A level at or just beyond an edge is of a localised state, and may lie inside the real gap, above all where HSE06's is too narrow. Another functional's values are for the same charges, from its own valence band, and may lie outside its own gap. They're left out where no such state was obtained in it, or its lowest isn't counted. A state isn't counted if a carrier has over 30% of its weight spread on the far half of the atoms, so shallow, hydrogen-like levels are missing, and such a donor or acceptor shows as charged across the gap. Nor is one in which the host breaks down at an extreme charge, by joining its anions with more holes than the parts bring or by further atoms leaving their sites, though most that have a milder charge's shape do count, as do most pairs with v_O at +2. Such states weren't searched in full. A state's energy is its cell's less the perfect cell's, with its electrons exchanged at the valence band's top and no reservoir for its atoms. Its nearest atoms are in Å from its middle. An atom's moment is the spin in its share of the cell, which can be a neighbour's dangling bond's. A small v is a vacancy.", "notes_with_values_in_HSE06_unless_they_name_another_method": ["Some of these results are doubtful; see the notes after them."], "band_gap_eV": {"HSE06": 5.69, "PBE0": 6.45, "r2SCAN": 4.59}, "binding_energies": {"at_fixed_charge": [{"reaction": "La_Hf(+2) + Zr_Hf(0) → La_Hf–Zr_Hf(+2)", "doubt": "Undecided, since in HSE06 it would move by -0.5 eV with the rearranged states that aren't counted.", "binding_eV": {"HSE06": -0.02, "PBE0": -0.02}}, {"reaction": "La_Hf(+1) + Zr_Hf(0) → La_Hf–Zr_Hf(+1)", "doubt": "Undecided, since in HSE06 it would move by -0.5 eV with the rearranged states that aren't counted.", "binding_eV": {"HSE06": -0.02, "PBE0": -0.02}}, {"reaction": "La_Hf(0) + Zr_Hf(0) → La_Hf–Zr_Hf(0)", "binding_eV": {"HSE06": 0.02, "PBE0": 0.02, "r2SCAN": 0.01, "r2SCAN_in_the_large_cell": 0.01}}, {"reaction": "La_Hf(-1) + Zr_Hf(0) → La_Hf–Zr_Hf(-1)", "binding_eV": {"HSE06": 0.02, "PBE0": 0.02, "r2SCAN": 0.01, "r2SCAN_in_the_large_cell": 0.02}}], "by_fermi_level_in_HSE06": [{"fermi_level": "the host's own trapped hole's", "reaction": "La_Hf(+2) + Zr_Hf(0) → La_Hf–Zr_Hf(+2)", "doubt": "Undecided, since in HSE06 it would move by -0.5 eV with the rearranged states that aren't counted.", "binding_eV": {"HSE06": -0.02}}, {"fermi_level": "mid-gap", "reaction": "La_Hf(-1) + Zr_Hf(0) → La_Hf–Zr_Hf(-1)", "binding_eV": {"HSE06": 0.02}}, {"fermi_level": "the conduction band's bottom", "reaction": "La_Hf(-1) + Zr_Hf(-1) → La_Hf–Zr_Hf(-1) + e⁻", "binding_eV": {"HSE06": -0.09}}], "between_neutral_defects_in_HSE06": {"binding_eV": {"HSE06": 0.02}, "with_their_carriers_in_the_crystal": []}, "further_apart_in_r2SCAN": {"charge": -1, "about": "Some pairings beyond nearest neighbours, on the nearest pair's kinds of site, each relaxed once at its spin, with no search. A negative energy means that it's bound more strongly.", "pairings": [{"sites_apart_Å": 4.54, "energy_above_the_nearest_pair_eV": {"r2SCAN": 0.01}}]}}, "stable_charges_in_HSE06": [2, 1, 0, -1], "charge_transition_levels": [{"transition": "(+2/+1)", "above_valence_band_eV": {"HSE06": 0.21, "PBE0": 0.6}, "below_conduction_band_in_HSE06_eV": 5.48}, {"transition": "(+1/0)", "above_valence_band_eV": {"HSE06": 0.31, "PBE0": 0.69}, "below_conduction_band_in_HSE06_eV": 5.38}, {"transition": "(0/-1)", "above_valence_band_eV": {"HSE06": 0.74, "PBE0": 1.12, "r2SCAN": 0.15, "r2SCAN_in_the_large_cell": 0.16}, "below_conduction_band_in_HSE06_eV": 4.95}], "parts_alone": {"La_Hf": {"stable_charges_in_HSE06": [2, 1, 0, -1], "charge_transition_levels": [{"transition": "(+2/+1)", "above_valence_band_eV": {"HSE06": 0.21, "PBE0": 0.59}, "below_conduction_band_in_HSE06_eV": 5.48}, {"transition": "(+1/0)", "above_valence_band_eV": {"HSE06": 0.35, "PBE0": 0.73}, "below_conduction_band_in_HSE06_eV": 5.34}, {"transition": "(0/-1)", "above_valence_band_eV": {"HSE06": 0.74, "PBE0": 1.12, "r2SCAN": 0.15, "r2SCAN_in_the_large_cell": 0.17}, "below_conduction_band_in_HSE06_eV": 4.95}]}, "Zr_Hf": {"stable_charges_in_HSE06": [0, -1], "charge_transition_levels": [{"transition": "(0/-1)", "above_valence_band_eV": {"HSE06": 5.58, "PBE0": 5.99, "r2SCAN": 4.71}, "below_conduction_band_in_HSE06_eV": 0.11}]}}, "states": [{"method": "HSE06", "charge": 2, "stable_for_fermi_levels_eV": [0.0, 0.21], "net_spin_μB": 3, "structure": "One Zr lies on a 7-fold site of Hf, with 7 O at 2.05 to 2.19 Å. One La lies on a 7-fold site of Hf, with 7 O at 2.33 to 2.42 Å. Those two atoms are 4.04 Å apart. Its largest moments, in μB, are 0.80 on O, 0.53 on O, 0.49 on O, 0.44 on O and 0.42 on O.", "energy_eV": {"HSE06": 21006.687}, "of_which_Kumagai_Oba_correction_eV": 0.172, "nearest_atoms": ["Zr 1.47 1.37 -0.19", "La -1.47 -1.37 0.19", "O -0.47 0.70 -0.29", "O 0.09 2.80 0.48", "O 2.94 2.50 -1.18", "O 1.99 -0.09 1.27", "O 2.38 -0.21 -1.37", "O 2.43 2.43 1.45", "O 0.65 1.99 -2.12", "O 0.63 -2.30 0.61", "O -0.78 -0.60 2.30", "O -2.47 -2.86 -1.34", "O -2.76 -2.91 1.47", "O -2.70 -0.12 -1.48", "O -3.20 -0.09 1.29", "O -4.72 -3.09 -2.07", "O 2.48 -2.75 1.49"], "next_state_found": {"method": "HSE06", "higher_by_eV": {"HSE06": 0.14}, "net_spin_μB": 3, "structure": "One Zr lies on a 7-fold site of Hf, with 7 O at 2.05 to 2.18 Å. One La lies on a 7-fold site of Hf, with 7 O at 2.27 to 2.48 Å. Those two atoms are 4.00 Å apart. Its largest moments, in μB, are 0.76 on O, 0.49 on O, 0.48 on O, 0.48 on O and 0.43 on O."}}, {"method": "HSE06", "charge": 1, "stable_for_fermi_levels_eV": [0.21, 0.31], "net_spin_μB": 2, "structure": "One Zr lies on a 7-fold site of Hf, with 7 O at 2.05 to 2.19 Å. One La lies on a 7-fold site of Hf, with 7 O at 2.30 to 2.42 Å. Those two atoms are 4.01 Å apart. Its largest moments, in μB, are 0.51 on O, 0.49 on O, 0.44 on O and 0.43 on O.", "energy_eV": {"HSE06": 21006.898}, "of_which_Kumagai_Oba_correction_eV": 0.018, "nearest_atoms": ["Zr 1.47 1.36 -0.20", "La -1.47 -1.36 0.20", "O -0.48 0.71 -0.29", "O 0.09 2.79 0.46", "O 2.94 2.49 -1.19", "O 1.99 -0.10 1.26", "O 2.38 -0.22 -1.37", "O 2.44 2.42 1.44", "O 0.64 1.96 -2.14", "O -2.36 -2.87 -1.30", "O 0.63 -2.32 0.61", "O -0.78 -0.61 2.32", "O -2.75 -2.91 1.48", "O -3.20 -0.09 1.30", "O -2.72 -0.15 -1.47", "O 2.48 -2.76 1.49"], "next_state_found": {"method": "HSE06", "higher_by_eV": {"HSE06": 0.07}, "net_spin_μB": 2, "structure": "One Zr lies on a 7-fold site of Hf, with 7 O at 1.98 to 2.26 Å. One La lies on a 7-fold site of Hf, with 7 O at 2.22 to 2.48 Å. Those two atoms are 3.94 Å apart. Its largest moments, in μB, are 0.69 on O, 0.49 on O, 0.44 on O and 0.23 on O."}}, {"method": "HSE06", "charge": 0, "stable_for_fermi_levels_eV": [0.31, 0.74], "net_spin_μB": 1, "structure": "One Zr lies on a 7-fold site of Hf, with 7 O at 1.97 to 2.27 Å. One La lies on a 7-fold site of Hf, with 7 O at 2.24 to 2.44 Å. Those two atoms are 3.95 Å apart. Its largest moments, in μB, are 0.49 on O and 0.44 on O.", "energy_eV": {"HSE06": 21007.204}, "of_which_Kumagai_Oba_correction_eV": 0, "nearest_atoms": ["Zr 1.40 1.38 -0.20", "La -1.40 -1.38 0.20", "O -0.31 0.45 -0.51", "O 0.23 2.90 0.52", "O 2.98 2.47 -1.18", "O 0.68 2.01 -2.15", "O 2.05 -0.10 1.27", "O 2.53 2.41 1.46", "O 2.47 -0.23 -1.39", "O -2.30 -2.88 -1.31", "O 0.69 -2.35 0.63", "O -0.71 -0.60 2.32", "O -2.71 -2.94 1.49", "O -3.14 -0.10 1.31", "O -2.70 -0.17 -1.48", "O 2.56 -2.76 1.49"], "next_state_found": {"method": "HSE06", "higher_by_eV": {"HSE06": 0.18}, "net_spin_μB": 1, "structure": "One La lies on a 7-fold site of Hf, with 7 O at 2.23 to 2.49 Å. One Zr lies on a 7-fold site of Hf, with 7 O at 1.97 to 2.25 Å. Those two atoms are 3.96 Å apart. Its largest moments, in μB, are 0.75 on O."}}, {"method": "HSE06", "charge": -1, "stable_for_fermi_levels_eV": [0.74, 5.69], "net_spin_μB": 0, "structure": "One La lies on a 7-fold site of Hf, with 7 O at 2.24 to 2.44 Å. One Zr lies on a 7-fold site of Hf, with 7 O at 1.97 to 2.26 Å. Those two atoms are 3.96 Å apart.", "energy_eV": {"HSE06": 21007.945}, "of_which_Kumagai_Oba_correction_eV": 0.163, "nearest_atoms": ["La -1.44 -1.35 0.20", "Zr 1.44 1.35 -0.20", "O -0.29 0.47 -0.51", "O 0.28 2.90 0.51", "O 3.02 2.46 -1.18", "O 0.73 1.99 -2.15", "O 2.10 -0.14 1.25", "O 0.52 -2.36 0.60", "O 2.51 -0.24 -1.38", "O 2.57 2.38 1.46", "O -2.27 -2.89 -1.31", "O -0.66 -0.60 2.33", "O -3.15 -0.07 1.33", "O -2.70 -2.95 1.51", "O -2.69 -0.15 -1.51"], "next_state_found": {"method": "HSE06", "higher_by_eV": {"HSE06": 0.03}, "net_spin_μB": 0, "structure": "One La lies on a 7-fold site of Hf, with 7 O at 2.24 to 2.43 Å. One Zr lies on a 7-fold site of Hf, with 7 O at 2.03 to 2.28 Å. Those two atoms are 3.37 Å apart."}}, {"method": "HSE06", "charge": -2, "stable_for_fermi_levels_eV": null, "net_spin_μB": 1, "structure": "One Zr lies on a 7-fold site of Hf, with 7 O at 2.04 to 2.30 Å. One La lies on a 7-fold site of Hf, with 7 O at 2.24 to 2.44 Å. Those two atoms are 4.02 Å apart. Its largest moments, in μB, are 0.40 on Zr.", "energy_eV": {"HSE06": 21013.673}, "of_which_Kumagai_Oba_correction_eV": 0.484}, {"method": "HSE06", "charge": -3, "stable_for_fermi_levels_eV": null, "net_spin_μB": 0, "structure": "One La lies on a 7-fold site of Hf, with 7 O at 2.24 to 2.44 Å. One Zr lies on a 7-fold site of Hf, with 7 O at 2.10 to 2.34 Å. Those two atoms are 4.16 Å apart.", "energy_eV": {"HSE06": 21019.558}, "of_which_Kumagai_Oba_correction_eV": 0.924}, {"method": "HSE06", "charge": -4, "stable_for_fermi_levels_eV": null, "net_spin_μB": 1, "structure": "One La lies on a 7-fold site of Hf, with 7 O at 2.25 to 2.51 Å. One Zr lies on a 7-fold site of Hf, with 7 O at 2.10 to 2.31 Å. Those two atoms are 4.10 Å apart. Its largest moments, in μB, are 0.43 on Zr.", "energy_eV": {"HSE06": 21025.73}, "of_which_Kumagai_Oba_correction_eV": 1.443}, {"method": "HSE06", "charge": -5, "stable_for_fermi_levels_eV": null, "net_spin_μB": 0, "structure": "One La lies on a 7-fold site of Hf, with 7 O at 2.23 to 2.50 Å. One Zr lies on a 7-fold site of Hf, with 7 O at 2.11 to 2.34 Å. Those two atoms are 4.20 Å apart.", "energy_eV": {"HSE06": 21031.906}, "of_which_Kumagai_Oba_correction_eV": 2.165}], "search": {"charges_tried": [-5, -4, -3, -2, -1, 0, 1, 2], "r2SCAN_relaxations_in_the_small_cell": 383, "r2SCAN_relaxations_in_the_main_cell": 39, "HSE06_relaxations": 30}, "host_crystal": {"lattice": "relaxed in r²SCAN", "primitive_cell_Å": ["5.1140 0.0000 -0.0063", "0.0000 5.1815 0.0000", "-0.8642 0.0000 5.2243"], "atoms_Å": ["Hf 0.8923 0.2168 1.5230", "Hf 3.3574 4.9648 3.6950", "Hf 3.7896 2.8075 1.0828", "Hf 0.4602 2.3740 4.1351", "O -0.1845 3.8465 2.7241", "O 4.4343 1.3350 2.4938", "O 4.0022 1.2557 5.1060", "O 0.2476 3.9258 0.1120", "O 1.6318 0.8613 3.4243", "O 2.6180 4.3202 1.7937", "O 2.1859 3.4521 4.4058", "O 2.0639 1.7294 0.8121"], "static_permittivity_in_r2SCAN_xx_yy_zz": [19.8, 18.3, 15.0], "supercells": {"small": {"atoms": 96, "nearest_image_Å": 10.6}, "main": {"atoms": 144, "nearest_image_Å": 12.4, "matrix": [[-1, 2, -1], [1, 2, 1], [2, -1, -1]], "k_point": [0.23, -0.23, -0.208]}, "large": {"atoms": 288, "nearest_image_Å": 15.9}}}, "notes_on_the_results": {"notes_with_values_in_HSE06_unless_they_name_another_method": ["La_Hf(+1) has a state in which atoms of the host have joined or left their sites to take the further holes, which isn't counted. It would lie under the less positive charges for a Fermi level below 0.79 eV. The state that is given lies 0.49 eV above it.", "La_Hf(+2) has a state in which atoms of the host have joined or left their sites to take the further holes, which isn't counted. It would lie under the less positive charges for a Fermi level below 0.55 eV. The state that is given lies 0.54 eV above it.", "In HSE06 the host traps a hole by itself, 0.10 eV from the band's edge, so a further one that a defect holds no more than 0.05 eV deeper isn't counted."]}, "run_times": ["search of many r²SCAN relaxations, four at a time, in the small cell, 10 runs (96 atoms): 1,734 to 4,156 s each on 16 vCPUs (AMD EPYC).", "r²SCAN relaxation, in the main cell, 41 runs: 79 to 756 s each on 8 vCPUs (AMD EPYC, Intel Xeon).", "HSE06 band edges, in the primitive cell (12 atoms): 17 s on 32 vCPUs (AMD EPYC).", "r²SCAN band edges, in the primitive cell, 2 runs (12 atoms): 8 to 42 s each on 32 vCPUs (AMD EPYC).", "HSE06 relaxation, in the main cell, 31 runs: 7 to 53 s each on one H100.", "r²SCAN relaxation, in the large cell: 94 s on 32 vCPUs (AMD EPYC).", "r²SCAN relaxation, in the large cell, 4 runs: 7 to 22 s each on one H100.", "PBE0 relaxation, in the main cell, 7 runs: 6 to 24 s each on one H100.", "PBE0 band edges, in the primitive cell (12 atoms): 15 s on 32 vCPUs (AMD EPYC)."]}